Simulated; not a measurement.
{"formula": "Ba2Zn4GaSi3", "space_group": "P-4m2", "property": "plasma frequency and Fermi velocity", "method": {"name": "r²SCAN", "program": "The DFT code and BoltzTraP2 26.3.1", "known_error": "In our tests on 28 metals, its plasma frequencies missed the measured ones by 13% in the median and were mostly too high, most of all in the magnets Fe and FeSn, at 1.7 and 2.6 times the measured."}, "notes": ["BoltzTraP2 interpolated the bands from 1560 irreducible k-points. The sums over the Fermi surface are at 300 K, without spin–orbit coupling. The plasma frequency is Drude's, unscreened. All electrons are taken to have one mean free path λ, which isn't calculated. Correlations that make electrons heavier are left out."], "values": {"plasma_frequency_eV": 3.68, "rms_fermi_velocity_1e5_m_per_s": 6.56, "resistivity_times_mean_free_path_1e-16_ohm_m2": 27.4, "lowest_plasma_frequency_eV": 1.51, "highest_plasma_frequency_eV": 4.38, "resistivity_times_mean_free_path_along_best_axis_1e-16_ohm_m2": 20.3, "resistivity_times_mean_free_path_along_worst_axis_1e-16_ohm_m2": 92.0}, "structure": {"cell": {"a": 4.416, "c": 10.658}, "sites": [["Ba", "2g", 0, 0.5, 0.2448], ["Zn", "1a", 0, 0, 0], ["Zn", "1b", 0.5, 0.5, 0], ["Zn", "2g", 0, 0.5, 0.6319], ["Ga", "1c", 0.5, 0.5, 0.5], ["Si", "1d", 0, 0, 0.5], ["Si", "2g", 0, 0.5, 0.8725]], "relaxed_in": "r²SCAN", "starting_structure": "a calculated one from the Alexandria database"}, "ground_state": {"method": "r²SCAN", "program": "dft", "energy_above_hull_meV_per_atom": 33, "magnetic_order": "none"}, "notes_on_the_results": {"notes": ["The plasma frequency is 4.38 eV in the ab plane and 1.51 along c, with a root mean square of 3.68. On their own k-mesh, these sums have 0.25 states per eV and atom at the Fermi level.", "The resistivity times λ is 20.3 × 10⁻¹⁶ Ω m² in the ab plane and 92.0 along c, with a harmonic mean of 27.4."]}, "run_times": {"this_property": ["r²SCAN single point with band energies (10 atoms, 256 k-points, bands at 50 k-points): 23 s on 4 vCPUs (AMD EPYC).", "r²SCAN single point with band energies, 8 runs (10 atoms, 256 k-points): from 12 s (bands at 105 k-points) to 46 s (bands at 1,560 k-points) on 16 vCPUs (AMD EPYC), summing to 3.0 min.", "BoltzTraP2, band interpolation and Boltzmann transport, 5 runs (10 atoms): from 3 s (4 bands, 50 irreducible k-points) to 15 s (5 bands, 1,560 irreducible k-points) on 4 vCPUs (Intel Xeon), summing to 32 s.", "Together these used 51 vCPU-minutes."]}}